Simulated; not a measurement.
{"formula": "BaSn2Te3", "space_group": "P-3m1", "property": "band gap", "method": {"name": "HSE06, without phonons or spin–orbit coupling, but for the values that name the coupling", "program": "dft", "known_error": "In our tests on 150 semiconductors to which it gave 1 to 4 eV, HSE06 missed the measured gap by 0.3 eV on average, and was up to about 1 eV too narrow in ionic ones."}, "notes": ["The change that spin–orbit coupling makes to the gap is from HSE06 made self-consistent with it.", "In our tests on 16 gaps under 4 eV, HSE06 with the coupling was 0.2 eV narrower than measured on average, and it can be 1 eV narrower in an ionic crystal."], "structure": {"cell": {"a": 4.63, "c": 11.501}, "sites": [["Ba", "1a", 0, 0, 0], ["Sn", "2d", "1/3", "2/3", 0.3456], ["Te", "1b", 0, 0, 0.5], ["Te", "2d", "1/3", "2/3", 0.8107]], "relaxed_in": "r²SCAN+rVV10", "starting_structure": "a calculated one from the Open Quantum Materials Database"}, "values": {"band_gap_eV": 1.12, "gap_type": "direct", "valence_top_at": "Γ", "conduction_bottom_at": "Γ", "least_direct_gap_eV": 1.12, "band_gap_with_spin_orbit_eV": 0.93, "least_direct_gap_with_spin_orbit_eV": 0.93}, "ground_state": {"method": "r²SCAN+rVV10", "program": "dft", "energy_above_hull_meV_per_atom": 62, "band_gap_eV": 0.91, "band_gap_with_spin_orbit_eV": 0.73, "magnetic_order": "none"}, "run_times": {"this_property": ["HSE06 single point with band energies (6 atoms, 72 k-points, bands at 1 k-point): 20 s on 16 vCPUs (AMD EPYC).", "HSE06 single point (6 atoms, 36 k-points): 8 s on 16 vCPUs (AMD EPYC).", "HSE06+SOC single point (6 atoms, 36 k-points): 42 s on 16 vCPUs (AMD EPYC).", "Together these used 19 vCPU-minutes."]}}